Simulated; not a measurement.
{"formula": "Mg2HfO4", "space_group": "C2/m", "property": "band gap", "method": {"name": "HSE06, without phonons or spin–orbit coupling, but for the values that name the coupling", "program": "dft"}, "notes": ["The change that spin–orbit coupling makes to the gap is from HSE06 made self-consistent with it."], "values": {"band_gap_eV": 5.49, "gap_type": "direct", "valence_top_at": "Γ", "conduction_bottom_at": "Γ", "least_direct_gap_eV": 5.49, "band_gap_with_spin_orbit_eV": 5.48, "least_direct_gap_with_spin_orbit_eV": 5.48}, "structure": {"cell": {"a": 10.979, "b": 3.302, "c": 5.133, "beta": 106.39}, "sites": [["Mg", "4i", 0.3538, 0, 0.4777], ["Hf", "2a", 0, 0, 0], ["O", "4i", 0.1628, 0, 0.3217], ["O", "4i", 0.4478, 0, 0.2057]], "relaxed_in": "r²SCAN", "starting_structure": "a calculated one from the Alexandria database"}, "ground_state": {"method": "r²SCAN", "program": "dft", "energy_above_hull_meV_per_atom": 90, "band_gap_eV": 4.42, "band_gap_with_spin_orbit_eV": 4.42, "magnetic_order": "none"}, "notes_on_the_results": {"on_the_method": {"known_error": "In our tests on crystals other than halides to which it gave 4 to 6 eV, HSE06 missed 14 measured band gaps by 0.4 eV on average, nearly always too narrow, and 28 edges of absorption by as much, either way."}}, "run_times": {"this_property": ["HSE06 single point with band energies (7 atoms, 72 k-points, bands at 1 k-point): 7 s on 16 vCPUs (AMD EPYC).", "HSE06 single point (7 atoms, 48 k-points): 6 s on 16 vCPUs (AMD EPYC).", "HSE06+SOC single point (7 atoms, 48 k-points): 18 s on 16 vCPUs (AMD EPYC).", "Together these used 8.3 vCPU-minutes."]}}